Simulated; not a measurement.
{"formula": "VP2O7", "space_group": "P2_1", "property": "vacancy", "of": {"defect": "V vacancy", "charge": 0}, "method": {"name": "r²SCAN+U (U = 1 eV on V) supercell, relaxed in a fixed cell", "program": "dft", "known_error": ""}, "notes": ["It is in a ferromagnetic supercell of 80 atoms that repeats every 10.2 Å.", "With a U, the energy of elemental V has a shift that is fitted to measured formation enthalpies.", "In the compound the chemical potential of V is at most its element's, and wherever it is lower, the vacancy costs less by as much.", "Only the neutral defect was calculated, though in a crystal with a gap a charged one may cost less.", "The remaining notes are on the crystal's structure and ground state.", "r²SCAN+U can choose the wrong magnetic order, or give one to a crystal that really has none.", "A U can give moments to a compound with one d electron that really has none, as it does the metal SrVO₃, and VO₂, whose ions really pair."], "caution": "The crystal's structure or ground state is in some doubt; see the notes after the results.", "structure": {"cell": {"a": 4.803, "b": 7.908, "c": 6.891, "beta": 105.98}, "sites": [["V", "2a", 0.2122, 0, 0.2263], ["P", "2a", 0.2335, 0.2689, 0.602], ["P", "2a", 0.3927, 0.6822, 0.0094], ["O", "2a", 0.0294, 0.8251, 0.3296], ["O", "2a", 0.1358, 0.1669, 0.4111], ["O", "2a", 0.1559, 0.5511, 0.9634], ["O", "2a", 0.2799, 0.8604, 0.0145], ["O", "2a", 0.4111, 0.1391, 0.7687], ["O", "2a", 0.4117, 0.1721, 0.1317], ["O", "2a", 0.4257, 0.4189, 0.5903]], "relaxed_in": "r²SCAN+U (U = 1 eV on V)", "starting_structure": "a measured one from the Crystallography Open Database"}, "values": {"formation_energy_with_its_atom_put_in_its_element_eV": 12.84, "element_as": "V's fitted energy", "change_of_net_moment_muB": -5.0}, "ground_state": {"method": "r²SCAN+U", "program": "dft", "energy_above_hull_meV_per_atom": 0, "magnetic_order": "ferromagnetic", "kind_of_order_is_decided_in_this_method": false}, "notes_on_the_results": {"notes": ["Relaxing moves the nearest atoms: 6 O by 0.12 to 0.48 Å outwards. The distances that shorten by 0.4 Å or more, to under 3.6 Å, are 1 O–O from 2.95 to 2.50 Å, 1 O–O from 3.29 to 2.89 Å, 1 O–O from 3.81 to 3.32 Å, 1 O–O from 3.91 to 3.41 Å and 1 O–O from 4.12 to 3.58 Å.", "The crystal's gap in r²SCAN+U is 1.11 eV, and the vacancy leaves no level deep in it, and no free electrons or holes. Its empty levels lie down to about 0.2 eV under the conduction band.", "If V's charge in the crystal is +4, as was assumed, its vacancy leaves four holes. A U can hold them on single atoms, so relaxations were started with them on chosen atoms, and with none chosen. In the lowest, they go mainly to 2 V at 4.8 Å and 2 V at 5.6 Å from the empty site. The moment within those atoms' spheres is 0.0 μB, against 0.8 in the crystal. Of the three starts, one ended in that state. The start on 2 V at 4.8 Å and 2 V at 5.1 Å ended with them on 2 V at 4.8 Å and 2 V at 5.1 Å, 0.11 eV higher. The start on 2 V at 4.8 Å, 1 V at 5.1 Å and 1 V at 6.9 Å ended with them on 2 V at 4.8 Å, 1 V at 5.1 Å and 1 V at 5.6 Å, 0.09 eV higher. No start put a lone hole on a single anion. Other placements may be lower.", "A learned potential (PET-OMat) gave DFT its first guess. It also pushed the atoms around this vacancy to look for other minima, and the lowest that it reached in that way led DFT to the same energy as another starting structure. Five further starting structures for DFT had a new bond or two between the vacancy's anions, or one anion moved into the empty site. Those gave no clearly lower form. Also relaxed: the same site from a starting structure with bonded anions, 0.03 eV higher (its largest move is O's 0.57 Å); the same site from a starting structure with bonded anions, 0.39 eV higher (its largest move is O's 0.96 Å and its shortest new contact is O–O at 1.47 Å); the same site from a starting structure with an anion in the empty site, 1.51 eV higher (its largest move is O's 1.16 Å and its shortest new contact is O–O at 1.51 Å); the same site from a starting structure with an anion in the empty site, 2.48 eV higher.", "The remaining notes are on the crystal's structure and ground state.", "The magnetic order is undecided, since the lowest states are too close to rank with confidence.", "The gap depends on the order: in r²SCAN+U and on the same k-points, another state, with opposed spins and no net moment, has a gap that is 0.26 eV wider."]}, "run_times": {"this_property": ["The learned potential PET-OMat, relaxations of a supercell with a vacancy (79 atoms, 1 defect position): 5.7 min on 16 vCPUs (AMD EPYC).", "r²SCAN+U relaxation in a fixed cell, 22 runs (9 k-points, spin-polarised): from 2.6 min (79 atoms, 11 steps) to 12 min (79 atoms, 28 steps) on 16 vCPUs (AMD EPYC), summing to 2.0 h.", "r²SCAN+U single point (20 atoms, 36 k-points, spin-polarised): 24 s on 4 vCPUs (AMD EPYC).", "r²SCAN+U single point, 5 runs (spin-polarised): from 12 s (20 atoms, 72 k-points) to 80 s (79 atoms, 18 k-points) on 16 vCPUs (AMD EPYC), summing to 4.8 min.", "Together these used 35 vCPU-hours.", "Its runs, timed or not, include those on the perfect crystal, but not any shared ones behind its element's energy."]}}